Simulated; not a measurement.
{"formula": "AlAs", "space_group": "F-43m", "property": "vacancy", "of": {"defect": "As vacancy", "charge": 0}, "method": {"name": "r²SCAN supercell, relaxed in a fixed cell", "program": "dft", "known_error": "In 25 pure metals the vacancy's energy was 0.3 eV from the measured one on average and up to 1.1 eV off, and five vacancies other than O's in compounds with a gap were 0.2 to 1.1 eV too low; no alloy or metallic compound was checked, and of magnetic compounds only two oxides, whose O vacancies were 0.3 and 0.9 eV too high."}, "notes": ["It is in a supercell of 64 atoms that repeats every 11.4 Å.", "In the compound the chemical potential of As is at most its element's, and wherever it is lower, the vacancy costs less by as much.", "Only the neutral defect was calculated, though in a crystal with a gap a charged one may cost less.", "The remaining notes are on the crystal's structure and ground state.", "The gap in r²SCAN is typically 20 to 30% too narrow, by our tests."], "structure": {"cell": {"a": 5.678}, "sites": [["Al", "4a", 0, 0, 0], ["As", "4c", 0.25, 0.25, 0.25]], "relaxed_in": "r²SCAN", "starting_structure": "a measured one from the Crystallography Open Database"}, "values": {"formation_energy_with_its_atom_put_in_its_element_eV": 4.8, "the_same_with_no_atom_moved_eV": 5.03, "element_as": "black As (space group Cmce, not its usual form)", "change_of_net_moment_muB": 1.0}, "ground_state": {"method": "r²SCAN", "program": "dft", "energy_above_hull_meV_per_atom": 0, "magnetic_order": "none"}, "notes_on_the_results": {"notes": ["Relaxing moves the nearest atoms: 4 Al by 0.21 Å inwards on average.", "The crystal's gap in r²SCAN is 1.81 eV, and the vacancy leaves 1.0 electrons in it, about 1.3 eV above the valence band (from 1.3 to 1.7 eV in this cell), and 2.0 empty states in it, about 1.6 eV above the valence band (from 1.3 to 1.7 eV in this cell).", "A learned potential (PET-OMat) gave DFT its first guess, and found no other low minimum by pushing the atoms around this vacancy."]}, "run_times": {"this_property": ["The learned potential PET-OMat, relaxations of a supercell with a vacancy (63 atoms, 1 defect position): 43 s on 16 vCPUs (AMD EPYC).", "r²SCAN relaxation in a fixed cell, 3 runs (4 k-points): from 31 s (63 atoms, 3 steps) to 64 s (64 atoms, 3 steps) on 16 vCPUs (AMD EPYC), summing to 2.3 min.", "r²SCAN single point, 5 runs: from 1 s (2 atoms, 128 k-points) to 2.6 min (63 atoms, 4 k-points, spin-polarised) on 4 vCPUs (AMD EPYC), summing to 5.2 min.", "r²SCAN single point (63 atoms, 3×3×3 k-mesh, spin-polarised): 73 s on 16 vCPUs (AMD EPYC).", "Together these used 89 vCPU-minutes.", "Its runs, timed or not, include those on the perfect crystal, but not any shared ones behind its element's energy."]}}